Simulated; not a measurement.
{"formula": "Ta2O5", "space_group": "C2/c", "property": "core-level binding energy in X-ray photoemission", "of": {"line": "Ta 4f7/2"}, "method": {"name": "HSE06 without the valence electrons' spin–orbit coupling, with a core electron taken out of one atom in a supercell of 84 atoms, and the valence electrons relaxed (ΔSCF)", "program": "dft", "known_error": "In our tests without moments, this calculation in HSE06 put 15 measured lines of elements past Ti too low by 0.4 to 2.8 eV, so only differences between one element's crystals should be set against measurements."}, "notes": ["The hole leaves the supercell charged. The DFT code adds 0.40 eV for its periodic images, with the electrons' permittivity of 4.8 to 5.7 that it gives in r²SCAN.", "Counted from the valence band's top, an energy tells as much of that top as of the atom's charge, and a spectrum that is counted from the Fermi level would lie higher.", "By the DFT code's own estimate, its PAW data for the atom with the hole could move these energies by up to 0.25 eV.", "The energies are the calculation's own, with no measured line to set their scale. In the supercell, the DFT code's search for a lower state of the electrons was off. Satellites, vibrations and surfaces are left out.", "The remaining notes are on the crystal's structure and ground state.", "In a wide-gap oxide of Ti, V, Nb, Ta, Mo or W, the gap in r²SCAN is typically 0 to 15% below the measured edge of absorption, by our tests."], "structure": {"cell": {"a": 12.82, "b": 4.867, "c": 5.534, "beta": 103.83}, "sites": [["Ta", "8f", 0.1403, 0.2463, 0.2653], ["O", "4e", 0, 0.1032, 0.25], ["O", "8f", 0.1103, 0.4452, 0.975], ["O", "8f", 0.2049, 0.0707, 0.6276]], "relaxed_in": "r²SCAN", "starting_structure": "a calculated one from the Open Quantum Materials Database"}, "values": {"binding_energy_from_the_valence_band_top_eV": 22.7, "counted_from": "the valence band's top"}, "ground_state": {"method": "r²SCAN", "program": "dft", "energy_above_hull_meV_per_atom": 0, "magnetic_order": "none"}, "notes_on_the_results": {"notes": ["The same calculation in plain r²SCAN gives 23.81 eV. Part of that difference is the core's own, and alike in all of the element's crystals."]}, "run_times": {"this_property": ["HSE06 single point (14 atoms, 36 k-points): 13 s on 16 vCPUs (AMD EPYC).", "r²SCAN DFPT permittivity and Born charges with their ground state (14 atoms, 60 k-points, 60-point k-mesh for the density and further k-points of its own for the field's response): 10 s on 16 vCPUs (AMD EPYC).", "pydefect, image-charge correction: 1 s on 4 vCPUs (AMD EPYC).", "HSE06 ΔSCF core-level binding energy from a ground state and a spin-polarised core-hole run (84 atoms, 9 k-points): 51 min on 32 vCPUs (AMD EPYC).", "r²SCAN single point (14 atoms, 54 k-points): 11 s on 4 vCPUs (AMD EPYC).", "r²SCAN ΔSCF core-level binding energy from a ground state and a spin-polarised core-hole run (84 atoms, 9 k-points): 1.8 min on 16 vCPUs (AMD EPYC).", "Together these used 28 vCPU-hours."]}}